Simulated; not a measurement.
{"series": "CH2CNCH*, on the clean faces of conductors", "what_changes": "the face", "about": "These values are gathered from the members' own records, and the series may have further members that aren't given here. A pair of members is compared in the methods that have both. The methods disagree on it if two put it in opposite orders, each by more than any stated margin, and it's otherwise too close to tell if one is within that margin. Signs are counted likewise. A percentage is null where the mean size is within the margin. Agreement between methods doesn't show that they're right.", "quantities": [{"quantity": "the energy of 3 CH4(g) + NH3(g) → CH2CNCH* + 6 H2(g), in eV", "methods_and_checks": ["Plane-wave PAW DFT. rev-vdW-DF2 made the structures and vibrations, from starts that learned potentials proposed, and r²SCAN+rVV10, optB88-vdW and RPBE are single points on those structures. optB88-vdW is close kin to rev-vdW-DF2, so their agreement shows little, and RPBE has no dispersion, so it binds large fragments too weakly. A star marks what is adsorbed. Each fragment is alone in its cell on a clean face, where a film that grows is crowded and rough. Energies are electronic, with no zero-point energy unless they say so. Against 9 binding energies of H, O and small molecules on Ru, Rh and Ir, derived from measurements, the mean absolute error was 0.33 eV (29% of the mean size) in rev-vdW-DF2, 0.49 (43%) in r²SCAN+rVV10, 0.33 (29%) in optB88-vdW and 0.29 (25%) in RPBE. In rev-vdW-DF2, all of them were too strong. RPBE's error is mostly that of NH₃ and two alkanes, which it binds too weakly or not at all. In rev-vdW-DF2, 7 differences between them of over 0.2 eV (0.61 on average) were 25% off, and 100% had the right sign. So rev-vdW-DF2 missed our pass mark (0.2 eV and 25%, with differences under 50% off and 85% right in sign). Trends between faces are barely tested. No measured case had a halogen, a precursor or a large ligand, or was on Mo or a compound."], "members": [{"member": "CoSi₂(110)", "rev-vdW-DF2": 3.75, "r²SCAN+rVV10": 4.1, "optB88-vdW": 3.74, "RPBE": 5.18}, {"member": "Ir(111)", "rev-vdW-DF2": 3.52, "r²SCAN+rVV10": 3.91, "optB88-vdW": 3.54, "RPBE": 4.92}, {"member": "IrAl(110)", "rev-vdW-DF2": 4.13, "r²SCAN+rVV10": 4.57, "optB88-vdW": 4.19, "RPBE": 5.41}, {"member": "RuAl(100)", "rev-vdW-DF2": 4.22, "r²SCAN+rVV10": 5.03, "optB88-vdW": 4.02, "RPBE": 5.17}], "agreement": {"margin": 0.05, "all methods but RPBE": {"on_each_member's_sign": {"agree": 4, "disagree": 0}, "on_each_pair's_order": {"agree": 5, "disagree": 1}}, "all methods": {"on_each_member's_sign": {"agree": 4, "disagree": 0}, "on_each_pair's_order": {"agree": 4, "disagree": 1, "too_close_to_tell": 1}}, "r²SCAN+rVV10 against rev-vdW-DF2": {"on_each_member's_sign": {"agree": 4, "disagree": 0}, "on_each_pair's_order": {"agree": 6, "disagree": 0}, "mean_difference": 0.498, "mean_absolute_difference_as_percent_of_the_mean_size": 12.7, "mean_absolute_difference_in_changes_between_members_as_percent_of_their_mean_size": 57.7}, "optB88-vdW against rev-vdW-DF2": {"on_each_member's_sign": {"agree": 4, "disagree": 0}, "on_each_pair's_order": {"agree": 5, "disagree": 1}, "mean_difference": -0.0325, "mean_absolute_difference_as_percent_of_the_mean_size": 1.9, "mean_absolute_difference_in_changes_between_members_as_percent_of_their_mean_size": 32.7}, "RPBE against rev-vdW-DF2": {"on_each_member's_sign": {"agree": 4, "disagree": 0}, "on_each_pair's_order": {"agree": 4, "disagree": 1, "too_close_to_tell": 1}, "mean_difference": 1.27, "mean_absolute_difference_as_percent_of_the_mean_size": 32.4, "mean_absolute_difference_in_changes_between_members_as_percent_of_their_mean_size": 62.9}}}]}